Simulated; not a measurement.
{"formula": "PuSn3", "space_group": "Pm-3m", "property": "Bader charges", "method": {"name": "r²SCAN, with Bader's analysis of the density", "program": "our DFT code", "known_error": "In our tests on over 100 crystals, our DFT code's and VASP's mean charges of an element differed by 0.01 e in the median, and by about 0.3 e at most, in perchlorates, where our DFT code's match a calculation with all the electrons."}, "notes": ["A Bader charge is not an oxidation state: in a salt it's usually smaller, and in an alloy it also counts how the atoms share the space.", "Our own script averages the atoms' charges, and gives any maximum of the density on a bond between two like atoms of a non-metal or metalloid to those atoms.", "Electrons between the atoms, as in an electride, count as an atom's unless the density has a maximum there.", "The values leave out spin–orbit coupling.", "The remaining notes are on the crystal's structure and ground state.", "A partly filled 5f shell has several states in r²SCAN, and a calculation can end in one that is up to 0.1 eV per atom above the lowest, with another gap and another ranking of the magnetic orders. In our tests, r²SCAN's volumes for metals with moments on plutonium ran from 6% too small to 10% too large.", "The ground state's moments on plutonium are the spins alone, without the orbital moments that spin–orbit coupling brings. The real moments on plutonium, and their order, may be quite different, and in many such metals they vanish.", "DFT can miss strong correlation in the 5f bands of plutonium, so the real states at the Fermi level may be quite different.", "r²SCAN can give a metal moments that are too large, or that the real one lacks, and can choose the wrong order."], "caution": "The crystal's structure or ground state is in some doubt; see the notes after the results.", "values": {"mean_charges_e": {"Pu": 1.12, "Sn": -0.37}, "mean_basin_volumes_Å3": {"Pu": 22.4, "Sn": 26.5}}, "structure": {"cell": {"a": 4.672}, "sites": [["Pu", "1a", 0, 0, 0], ["Sn", "3c", 0, 0.5, 0.5]], "relaxed_in": "r²SCAN", "starting_structure": "a measured one from the Crystallography Open Database"}, "ground_state": {"method": "r²SCAN", "program": "our DFT code", "energy_above_hull_meV_per_atom": 0, "magnetic_order": "antiferromagnetic"}, "notes_on_the_results": {"notes": ["The remaining notes are on the crystal's structure and ground state.", "In its magnetic order, a distortion strains the crystal by up to 1.0%, which is averaged out in the structure that is given."]}, "run_times": {"this_property": ["Our DFT code, r²SCAN single point with Bader charges (8 atoms, 432 k-points, spin-polarised): 40 s on 4 vCPUs (AMD EPYC)."]}}